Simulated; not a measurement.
{"formula": "V0.125Ge0.875O2", "space_group": "P4_2/mnm", "property": "random alloy", "of": {"alloy": "V1-xGexO2", "x": 0.875}, "method": {"name": "r²SCAN+U (U = 1 eV on V) on a special quasirandom cell of 48 atoms, at 0 K and without the entropy of mixing; the gap is HSE06's without spin–orbit coupling, from that cell's highest filled level to its lowest empty one", "program": "The DFT code, and icet 4.0 for the arrangement", "known_error": "In our tests on seven magnetic oxides of Ti or V, HSE06's gap was 0.9 to 2.2 eV wider than the measured one."}, "notes": ["The gap is that of one small arrangement, whose outermost levels may lie on a few atoms, so it can differ in a larger cell.", "In our tests two codes' mixing energies differed by up to 1.3 meV per atom, which here would be 0.04 eV in the interaction parameter.", "HSE06 can hold up the moments of an open d shell, and open a false gap in a compound that is really a metal, or make a real gap far too wide.", "r²SCAN+U can choose the wrong magnetic order for an end member, or give one to a crystal that really has none.", "The cell holds only 2 V atoms, so it is a rough stand-in for a random alloy.", "The distances are means over each shared site's 6 nearest atoms.", "The formation energy is relative to diamond Ge, V's fitted energy and O₂'s fitted energy.", "Our list of phases has no other structure of this formula, so none was compared."], "caution": "Some of these results are doubtful; see the notes after them.", "values": {"band_gap_eV": 2.91, "mixing_energy_meV_per_atom": -0.3, "interaction_parameter_eV_per_shared_site": -0.009, "formation_energy_eV_per_atom": -1.985, "net_spin_moment_μB_per_atom": 0.04, "mean_sizes_of_spin_moments_in_atomic_spheres_μB": {"V": 0.82}, "density_g_per_cm3": 6.02, "volume_Å3_per_atom": 9.37, "volume_above_vegards_law_percent": 0.0, "mean_nearest_neighbour_distances_Å": {"V–O": 1.91, "Ge–O": 1.89}}, "structure": {"cell": {"a": 4.413, "c": 2.888}, "sites": [[{"V": 0.125, "Ge": 0.875}, "2a", 0, 0, 0], ["O", "4f", 0.3054, 0.3054, 0]], "relaxed_in": "r²SCAN+U", "starting_structure": "one between the relaxed VO2 and GeO2, both begun in the structure of VO2, which is a calculated one from the Materials Project"}, "ground_state": {"method": "r²SCAN+U", "program": "dft", "energy_above_hull_meV_per_atom": 2}, "notes_on_the_results": {"notes": ["The cell's spins were started in the ferromagnetic order that was found for VO2, with its ions' orbitals filled as in the end members. No other start was tried, so a lower state may exist, and a real alloy's spins may be disordered. The mixing energy is taken from each end member's own lowest state, which for GeO2 has no moments.", "A U can give moments to a compound with one d electron that really has none, as it does the metal SrVO₃, and VO₂, whose ions really pair. An end member here has similarly small moments, so the alloy's values may share that doubt.", "The structure is the supercell's average, in VO2's symmetry, and the atoms lie up to 0.04 Å from its sites. A learned potential took the relaxation's first steps, and DFT finished it."]}, "run_times": {"this_property": ["r²SCAN+U single point, 25 runs: from 2 s (6 atoms, 300 k-points, light settings) to 67 s (24 atoms, 100 k-points, spin-polarised, light settings) on 4 vCPUs, summing to 8.5 min.", "r²SCAN+U single point, 8 runs (spin-polarised): from 7 s (24 atoms, 80 k-points, light settings) to 4.8 min (48 atoms, 108 k-points) on 16 vCPUs, summing to 6.7 min.", "r²SCAN+U search for the lowest filling of the orbitals, 2 runs (spin-polarised, light settings): 24 s (24 atoms, 18 k-points) and 33 s (6 atoms, 54 k-points) on 4 vCPUs (AMD EPYC).", "r²SCAN+U relaxation, 3 runs (6 atoms): from 16 s (648 k-points, 6 steps) to 26 s (300 k-points, spin-polarised, 7 steps) on 4 vCPUs (AMD EPYC), summing to 60 s.", "r²SCAN+U relaxation, 4 runs (spin-polarised): from 27 s (12 atoms, 160 k-points, 6 steps) to 8.8 min (48 atoms, 50 k-points, 6 steps) on 16 vCPUs (AMD EPYC), summing to 14 min.", "r²SCAN+U single point with band energies, 5 runs (spin-polarised): from 15 s (12 atoms, 330 k-points, bands at 197 k-points) to 20 min (48 atoms, 108 k-points, bands at 101 k-points) on 16 vCPUs, summing to 37 min.", "r²SCAN+U single point with band energies (12 atoms, 330 k-points, bands at 7 k-points, spin-polarised): 56 s on 4 vCPUs (AMD EPYC).", "The learned potential PET-MAD, first guess at the structure, which DFT may not use (24 atoms): 11 s on 4 vCPUs (Intel Xeon).", "r²SCAN single point, 4 runs: from 5 s (6 atoms, 648 k-points) to 26 s (24 atoms, 168 k-points) on 4 vCPUs (AMD EPYC), summing to 79 s.", "r²SCAN relaxation, 2 runs (24 atoms, 42 k-points): 9 s (4 steps) and 16 s (7 steps) on 16 vCPUs (AMD EPYC).", "r²SCAN relaxation, 2 runs (24 atoms): 20 s (30 k-points, 2 steps) and 80 s (36 k-points, 9 steps) on 4 vCPUs (AMD EPYC).", "r²SCAN single point with band energies, 2 runs (6 atoms, 648 k-points): 5 s (bands at 3 k-points) and 6 s (bands at 118 k-points) on 4 vCPUs (AMD EPYC).", "The learned potential PET-OMat, relaxations of the shaken end members, with the choice of their supercell (48 atoms): 20 s on 4 vCPUs (Intel Xeon).", "icet and the learned potential PET-OMat, search for a special quasirandom structure, and its relaxation to start DFT from (48 atoms): 19 s on 4 vCPUs (Intel Xeon).", "HSE06 single point with band energies (48 atoms, 24 k-points, bands at 2 k-points, spin-polarised): 11 min on 32 vCPUs (AMD EPYC).", "Together these used 23 vCPU-hours.", "Its runs, timed or not, include those on its pure end members."]}}